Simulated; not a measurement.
{"formula": "Mg2Ga2Te2S3", "space_group": "P-3m1", "property": "refractive index and optical absorption", "method": {"name": "r²SCAN+rVV10 by independent particles, moved to HSE06's gap, without excitons, local fields, phonons or spin–orbit coupling", "program": "dft", "known_error": "In our tests on 54 crystals with direct gaps over 1.2 eV, it missed the refractive index measured below the gap by 3% on average, while Abbe numbers were about a quarter too high, and absorption near the edge was often only half the measured."}, "notes": ["Local fields would lower the index and the absorption most for light polarised perpendicular to its layers. In our tests on four layered semiconductors, that index less the one within the layers was 0.2 to 0.6 too high, so a large birefringence may be half the real one, and a small one many times too small or of the wrong sign. If p, d or f levels of Te form a band edge, spin–orbit coupling mixes them, which can shrink the spread between polarisations.", "The onsets share the error of HSE06's gap. In our tests on 150 semiconductors to which it gave 1 to 4 eV, HSE06 missed the measured gap by 0.3 eV on average, and was up to about 1 eV too narrow in ionic ones.", "The remaining notes are on the crystal's structure and ground state.", "The gap in r²SCAN+rVV10 is typically 20 to 30% too narrow, by our tests.", "With spin–orbit coupling a gap in r²SCAN+rVV10 is usually too narrow, so it needn't be nearer the real one than the gap without."], "caution": "Some of these results are doubtful; see the notes after them.", "structure": {"cell": {"a": 3.939, "c": 16.008}, "sites": [["Mg", "2d", "1/3", "2/3", 0.0922], ["Ga", "2d", "1/3", "2/3", 0.6932], ["Te", "2d", "1/3", "2/3", 0.3878], ["S", "1a", 0, 0, 0], ["S", "2d", "1/3", "2/3", 0.83]], "relaxed_in": "r²SCAN+rVV10", "starting_structure": "a calculated one, made by putting other elements into a structure from the Materials Project or the Crystallography Open Database and relaxing it with the learned potential PET-OMat"}, "values": {"refractive_index_at_long_wavelengths": 2.54, "electronic_permittivity": 6.45, "refractive_index_at_589_nm": 2.73, "refractive_index_at_589_nm_by_polarisation": {"across c": 2.75, "along c": 2.67}, "birefringence_at_long_wavelengths": 0.044, "birefringence_at_589_nm": 0.086, "abbe_number": null, "onset_of_direct_absorption_at_1_per_μm_eV": 2.87, "onset_above_band_gap_eV": 0.82, "onset_of_direct_absorption_at_10_per_μm_eV": 3.41, "direct_absorption_at_589_nm_per_μm": 0, "efficiency_of_an_ideal_solar_cell_0.5_μm_thick_by_direct_absorption_percent": 4.0}, "ground_state": {"method": "r²SCAN+rVV10", "program": "dft", "energy_above_hull_meV_per_atom": 22, "magnetic_order": "none"}, "notes_on_the_results": {"notes": ["Every transition is moved up by 0.55 eV, which makes the least direct gap 2.85 eV, as in HSE06. The band gap in HSE06 is 2.05 eV, and without phonons nothing is absorbed between the two.", "The transition across r²SCAN+rVV10's least direct gap, at M, is allowed: its Kane energy 2|p|²/m is 1.08 eV, as a mean over polarisations (1.6 across c and 0.00 along c). Another strong transition lies only 0.13 eV higher, and isn't counted.", "Some polarisation reaches 1 per μm at 2.86 eV, and at 2.98 eV all of them do, a spread of 0.12 eV. By axis, it is first reached at 2.86 eV across c and 2.98 eV along c.", "Up to 10 eV, the mean ε₂, smoothed, has peaks of 9.6 at 5.3 eV and 11 at 6.7 eV.", "The mean index rises by 0.1754 from 656 to 486 nm, for an Abbe number of 9.8, which doesn't count, since with phonons the crystal would absorb some of that light across its indirect gap.", "Sunlight (AM1.5G) offers 13.5 mA/cm² above the band gap of 2.05 eV, of which a film 500 nm thick on a mirror, with no reflection at its front, absorbs 2.6 by direct transitions. With only the radiative loss of a perfect absorber with that gap, a film's efficiency would be 4.0%. With so indirect a gap a real film also absorbs with a phonon's help, as silicon does, and could be far more efficient.", "Spin–orbit coupling, which is left out, narrows the least direct gap by 0.24 eV, and may move the onsets by as much."]}, "run_times": {"this_property": ["HSE06 single point (9 atoms, 72 k-points): 8 s on 16 vCPUs (AMD EPYC).", "r²SCAN+rVV10 single point with independent-particle optics, 2 runs (9 atoms, 98 k-points): 18 s (1 k-point for the optics, 16 empty bands) and 4.2 min (41 empty bands) on 4 vCPUs (AMD EPYC).", "Together these used 20 vCPU-minutes."]}}